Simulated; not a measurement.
{"formula": "AcTc2O8I", "space_group": "P-3m1", "property": "spin–orbit splittings at the band edges", "method": {"name": "r²SCAN with spin–orbit coupling", "program": "dft", "known_error": "In our tests on 11 semiconductors with no atom heavier than tellurium, r²SCAN's split-off energies were typically 5% under the measured ones (in Carrier and Wei, arXiv:cond-mat/0403409), while its gaps are usually too narrow, and its spin splittings have had only one test against measurement (Sakano et al., arXiv:1205.3005)."}, "notes": ["The bands, and so the gap, were made self-consistent with spin–orbit coupling, with no atom moved.", "The crystal has an inversion, which with time reversal keeps every level twofold, so no band's spins are split.", "The remaining notes are on the crystal's structure and ground state.", "The gap in r²SCAN is typically 20 to 30% too narrow, by our tests.", "With spin–orbit coupling a gap in r²SCAN is usually too narrow, so it needn't be nearer the real one than the gap without."], "structure": {"cell": {"a": 7.048, "c": 6.689}, "sites": [["Ac", "1a", 0, 0, 0], ["Tc", "2d", "1/3", "2/3", 0.2085], ["O", "2d", "1/3", "2/3", 0.4594], ["O", "6i", 0.2001, 0.7999, 0.1229], ["I", "1b", 0, 0, 0.5]], "relaxed_in": "r²SCAN", "starting_structure": "a calculated one from the Alexandria database"}, "values": {"r²SCAN_gap_without_the_coupling_eV": 1.71, "r²SCAN_gap_with_the_coupling_eV": 1.42, "valence_top_at": "K", "conduction_bottom_at": "Γ", "valence_spin_splitting_meV": 0, "valence_spin_splitting_coefficient_α_eV_Å": 0, "conduction_spin_splitting_meV": 0, "conduction_spin_splitting_coefficient_α_eV_Å": 0}, "ground_state": {"method": "r²SCAN", "program": "dft", "energy_above_hull_meV_per_atom": 0, "magnetic_order": "none"}, "notes_on_the_results": {"notes": ["Without the coupling, the valence edge at K has three levels within 357 meV. With it, the second pair of levels there lies 236 meV lower than the first, and the third 1.01 eV lower. The closest fit to one threefold level has a split-off energy of 833 meV. That doesn't count as a value, since levels so far apart may be unrelated, and fit by chance.", "Without the coupling, the conduction edge isn't a threefold level that lies clear of the other bands, so it gets no split-off energy."]}, "run_times": {"this_property": ["r²SCAN+SOC single point with band energies (12 atoms, 48 k-points, with a search for the band edges over many further k-points): 2.6 min on 16 vCPUs (Intel Xeon)."]}}